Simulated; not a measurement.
{"formula": "Ni6AlSi", "space_group": "P4/mmm", "property": "orbital make-up of the electronic states", "method": {"name": "r²SCAN, with Löwdin's projections of the states", "program": "our DFT code", "known_error": "In our tests on 61 crystals, our DFT code and VASP agreed within 0.05 eV on a centre and 1 point on a share nine times in ten, but another choice of orbitals often changes a share by 10 to 60% of itself, and typically moves a centre by 0.1 eV, or by 0.3 for an early metal's d and 0.7 for a metal's p."}, "notes": ["Our DFT code projects the states on free atoms' orbitals, made orthogonal by Löwdin's method, and our own script averages over energy, so counts and shares are approximate.", "A shell's centre is the mean energy of the middle 80% of its filled states, over all its element's atoms, and its marks are the means around their 10% and 90% points. Its count includes its share of the bonds, so a formally empty shell has one too.", "Energies are from the Fermi level, and states are counted down to −12 eV, or −17 for Al 3p and Si 3p. A shell may have gaps between its marks, so its centre is a mean and needn't be a level. Weight in a distant band can pull a mark far out, and the centre too.", "Densities of states are of both spins, and are converged to about 5%, except beside narrow peaks and in dips. Those at the Fermi level are averaged over about 0.1 eV, so beside a steep edge they take in its tail.", "The rest of the states lies in shells that aren't named, such as most elements' outer s, or in no orbital, as between the atoms. Most metals' empty p shells aren't projected on, so their neighbours' counts and shares take in part of that weight."], "caution": "The crystal's structure or ground state is in some doubt; see the notes after the results.", "structure": {"cell": {"a": 3.497, "c": 6.985}, "sites": [["Ni", "1a", 0, 0, 0], ["Ni", "1b", 0, 0, 0.5], ["Ni", "4i", 0, 0.5, 0.2569], ["Al", "1c", 0.5, 0.5, 0], ["Si", "1d", 0.5, 0.5, 0.5]], "relaxed_in": "r²SCAN", "starting_structure": "a calculated one from the Materials Project"}, "values": {"filled_shells": {"Ni 3d": {"electrons_per_atom": 8.9, "centre_eV": -2.14, "lower_mark_eV": -4.1, "upper_mark_eV": -0.8}, "Al 3p": {"electrons_per_atom": 2.4, "centre_eV": -4.37, "lower_mark_eV": -7.6, "upper_mark_eV": -1.8}, "Si 3p": {"electrons_per_atom": 3.0, "centre_eV": -5.1, "lower_mark_eV": -7.5, "upper_mark_eV": -2.1}}, "states_at_the_fermi_level_per_eV_per_atom": 0.66, "mean_states_per_eV_per_atom_in_ranges_from_the_fermi_level": {"−1.5 to 0 eV": 1.78, "−0.3 to 0 eV": 0.55, "0 to 0.3 eV": 0.54, "0 to 1.5 eV": 0.43}, "shares_at_the_fermi_level_percent": {"Ni 3d": 91, "Si 3p": 2, "Al 3p": 1, "the rest": 5}, "states_at_the_fermi_level_per_eV_per_atom_of_its_element": {"Ni 3d": 0.8, "Al 3p": 0.067, "Si 3p": 0.12}}, "ground_state": {"method": "r²SCAN", "program": "our DFT code", "energy_above_hull_meV_per_atom": 0, "magnetic_order": "ferromagnetic"}, "notes_on_the_results": {"notes": ["Within 1.5 eV of the Fermi level the density of states, per eV and atom and averaged over about 0.1 eV, is highest (3.08) at −1.40 eV. It stays above half of that from −1.73 to −0.63 eV, which reaches beyond those 1.5 eV. Within 1.5 eV of the Fermi level it is lowest (0.26) at +0.45 eV.", "The remaining notes are on the crystal's structure and ground state.", "DFT often gives a metal weak moments that the real one lacks, so this one's may not be real."]}, "run_times": {"this_property": ["Our DFT code, r²SCAN single point with density of states (8 atoms, 500 k-points, 3,610-point k-mesh for the density of states, spin-polarised): 28 s on 16 vCPUs (AMD EPYC)."]}}